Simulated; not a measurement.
{"formula": "Na3AlH6", "space_group": "P2_1/c", "property": "large polarons", "method": {"name": "r²SCAN, by Fröhlich's model and Feynman's solution of it, from the band masses, the Born charges and the vibrations at Γ", "program": "dft", "known_error": "In our tests on six simple semiconductors and halides, the electrons' coupling lay within 20% of the value that follows from measurements in five (listed by Devreese, arXiv:cond-mat/0004497) and was half of it in CuCl (whose measured phonon we took from memory), and holes, edges of d or f bands and compounds of Pb, Bi or Po weren't tested."}, "notes": ["Masses are in electron masses, at the polar phonons' energy from each band edge, and α is the Fröhlich coupling. The model leaves out short-range forces, which can trap a carrier whatever its α.", "The remaining notes are on the crystal's structure and ground state.", "The gap in r²SCAN is typically 20 to 30% too narrow, by our tests."], "caution": "Some of these results are doubtful; see the notes after them.", "values": {"electron_frohlich_coupling": 1.86, "electron_polaron_binding_meV": 177, "electron_polaron_mass_m_e": 0.64, "hole_frohlich_coupling": 4.13, "hole_polaron_binding_meV": 405, "hole_polaron_mass_m_e": 6.3, "mean_longitudinal_polar_phonon_meV": 93}, "structure": {"cell": {"a": 5.312, "b": 5.503, "c": 9.297, "beta": 124.8}, "sites": [["Na", "2a", 0, 0, 0], ["Na", "4e", 0.2581, 0.0482, 0.7474], ["Al", "2d", 0.5, 0, 0.5], ["H", "4e", 0.1841, 0.045, 0.283], ["H", "4e", 0.2732, 0.6699, 0.0443], ["H", "4e", 0.3994, 0.2327, 0.0612]], "relaxed_in": "r²SCAN", "starting_structure": "a measured one, of the deuterated compound, from the Crystallography Open Database"}, "ground_state": {"method": "r²SCAN", "program": "dft", "energy_above_hull_meV_per_atom": 0, "magnetic_order": "none"}, "notes_on_the_results": {"notes": ["ε∞ is 3.08 and ε₀ is 9.11, and 1/ε∞ − 1/ε₀, as a mean over directions, is 0.214. The longitudinal polar modes that screen most lie between 31 and 183 meV. One mean stands for them only roughly.", "Electrons, at Γ: the conductivity mass is 0.45, and α uses ⟨√m⟩² = 0.45. Summed over the polar modes, α is 1.86, and with a mean phonon of 93 meV the length √(ħ/2mω) is 9.6 Å. The polaron is bound by 177 meV, and its mass is 0.64.", "Holes, at Γ: the conductivity mass is 2.0, and α uses ⟨√m⟩² = 2.2. Summed over the polar modes, α is 4.13, and with a mean phonon of 93 meV the length √(ħ/2mω) is 4.3 Å. The polaron is bound by 405 meV, and its mass is 6.3. By direction and band, the masses run from about 1.3 to 4.5 or more, so one mass stands for them only roughly. So heavy a carrier, with so short a length, may really be a small polaron, which this model doesn't describe."]}, "run_times": {"this_property": ["r²SCAN DFPT Γ-point phonons, permittivity and Born charges with their ground state (20 atoms, 36 k-points, further k-points of its own for the field's response): 33 s on 16 vCPUs (AMD EPYC).", "r²SCAN single point with band energies (20 atoms, 36 k-points, bands at 105 k-points): 6 s on 16 vCPUs (AMD EPYC).", "Together these used 10 vCPU-minutes."]}}